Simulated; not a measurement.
{"material": "amorphous SiO₂/largely crystalline HfO₂ with an oxide layer of Sn", "family": "dipole layers between amorphous silica and largely crystalline hafnia", "design": {"dopant": "Sn", "codopant": null, "share": 50}, "added_cations_1e14_per_cm2": {"Sn": 7.26}, "method": "Learned potentials made this structure. NEP89 quenched the two films, and PET-MAD relaxed them, and then, with every mass set to 25 u, melted the middle of the stack at 5000 K, held it at 3200 K for 4.5 ps, cooled it to 1400 K in 9 ps and then to 100 K, and relaxed it. r²SCAN at 500 eV (PAW, Γ point, dipole correction) then relaxed it for up to 12 steps, towards 0.12 eV/Å. Atoms tagged 0 stayed where the potentials put them, and those tagged 2 moved as one body. The undoped stacks' and crystalline oxides' values were calculated beforehand in the DFT code, with the same PAW files. A threshold shift is the vacuum step of a blank, which is the same stack with a layer of HfO₂, less this stack's.", "check_against_measurements": "This method missed its check: for six elements, differences between mean shifts were 0.32 V off, where 0.25 was allowed and predicting no change gives 0.44. That supports a large change's direction, and not its size. The other quantities are unchecked. No measured shift was compared for Sn.", "limits": "There is no silicon channel, gate metal or fixed charge, and the layer was put at the interface by hand. The potentials have no explicit long-range electrostatics. PET-MAD's energies favour large dipoles more than r²SCAN's do, so it probably exaggerates differences between layers. The slab's free faces can set its gap. The melt's height is fixed by an assumed volume for each oxide, which the added thickness mostly repeats.", "note": "This is one small glass. Its step scatters from glass to glass by 0.6 to 1.2 V, depending on the layer, so only the mean of many is a prediction. A state's shares are as the DFT code divides it among the atoms, and another division would give other shares.", "zero_of_the_shifts": "The blank only adds HfO₂ to HfO₂, which should shift nothing, yet its vacuum step lies 0.26 ± 0.05 V from that of the stack with no layer, for an unknown cause. So the zero of these shifts is unsure by about that much, and those from the blank were mostly more negative than the measured ones. This layer's mean shift is negative from the blank and positive from the stack with no layer, so the calculation doesn't show which way it moves a threshold.", "threshold_shift_of_all_cells_V": {"mean": -0.005, "standard_error": 0.066, "cells": 121, "mean_from_the_stack_with_no_layer": 0.246}, "r2SCAN": {"vacuum_step_hafnia_less_silica_eV": -1.087, "slab_gap_eV": 1.958, "highest_filled_state_shares": {"Si": 0.0, "O": 0.95, "Hf": 0.05, "Sn": 0.0}, "lowest_empty_state_shares": {"Si": 0.02, "O": 0.59, "Hf": 0.03, "Sn": 0.37}, "threshold_shift_V": -0.306, "largest_force_left_eV_per_angstrom": 0.114, "dopants": {"Sn": {"effective_coordination_number": 4.77, "oxygen_bond_angstrom": 2.021, "share_of_its_oxygens_on_Si": 0.23, "share_of_its_oxygens_on_Hf": 0.5}}, "Si_O_Si_bridges": 45, "oxygens_on_one_Si": 6, "O_O_bonds": 0}, "structure_from_the_learned_potentials": {"cell_angstrom": [10.5, 10.5, 29.0], "elements": "Si O O O O O O O O O Si Si O Si O O O O O Si O O Si Si Si O O Si O O O O O Si Si Si Si O O O Si O Si O O Si O Si O O O O O O O Si Si O O Si O Si Si O O Si O O O O O Si Hf Hf O Hf Hf O O O Hf O Hf O O O O O O O O O O O Hf Hf O O O O O O O O O O O Hf O O O Hf O Hf Hf O Hf O O Hf O Hf Hf O O Hf O O Hf O O Hf Hf O Hf O O O Hf O Hf O O Hf O O O O Sn Sn O O Sn Sn O O Sn O O O Sn Sn O O Sn O O O", "tags": "010010000000111110100001100110100011110101010110101010110010011000011110111212122212222222211122112221121221121212111212122211122111212111121221111111111111111111111111", "positions_angstrom": [[1.001, 0.464, 6.082], [0.764, 9.13, 9.754], [0.733, 9.462, 5.455], [10.414, 1.648, 5.74], [2.838, 8.548, 11.465], [9.079, 9.995, 8.419], [3.467, 5.588, 7.294], [7.79, 6.24, 5.094], [2.524, 7.428, 5.469], [0.857, 7.606, 7.407], [3.625, 1.691, 6.546], [9.263, 5.832, 5.677], [1.854, 2.392, 11.326], [4.154, 9.488, 11.634], [6.77, 1.152, 12.239], [9.122, 2.557, 14.66], [7.086, 6.496, 11.485], [1.061, 4.887, 7.644], [2.313, 9.279, 14.868], [0.24, 6.236, 8.037], [2.949, 3.075, 7.032], [9.174, 3.035, 7.774], [0.988, 7.881, 5.804], [7.786, 5.076, 11.145], [2.447, 3.897, 11.019], [4.939, 6.402, 5.146], [7.831, 2.153, 5.716], [0.637, 1.327, 11.393], [10.447, 6.412, 9.588], [4.55, 7.909, 7.226], [5.336, 2.011, 10.111], [6.599, 3.22, 7.774], [0.977, 0.293, 7.688], [2.572, 4.368, 7.907], [9.949, 1.347, 13.968], [0.074, 10.35, 8.932], [0.13, 6.082, 11.15], [7.465, 8.925, 10.258], [10.41, 6.859, 5.084], [5.449, 8.518, 11.892], [3.802, 6.824, 6.261], [7.873, 2.267, 9.949], [9.294, 2.764, 6.15], [7.936, 4.809, 9.535], [5.089, 1.95, 5.878], [6.413, 7.789, 10.808], [2.859, 4.026, 9.45], [7.906, 3.385, 8.751], [0.966, 1.261, 14.554], [3.947, 0.714, 7.779], [6.9, 3.81, 11.718], [9.305, 6.053, 7.301], [0.026, 1.121, 9.928], [6.349, 5.993, 7.256], [1.321, 5.028, 11.273], [6.675, 2.284, 11.07], [7.565, 9.588, 8.75], [6.233, 4.165, 5.319], [0.463, 7.543, 11.837], [6.339, 5.727, 5.649], [6.504, 0.295, 8.524], [5.009, 0.721, 9.101], [1.266, 8.865, 11.274], [2.498, 0.951, 5.634], [7.126, 8.416, 7.731], [6.422, 2.822, 6.187], [9.533, 4.225, 5.424], [9.3, 5.334, 11.747], [5.585, 7.231, 9.533], [3.706, 4.159, 11.969], [4.374, 10.166, 10.166], [5.906, 7.376, 7.961], [1.803, 2.866, 19.8], [8.689, 2.764, 19.897], [6.754, 9.614, 20.195], [8.747, 7.085, 23.487], [7.021, 5.406, 18.145], [1.743, 8.34, 21.903], [3.472, 4.151, 20.35], [1.747, 0.365, 22.098], [3.496, 9.752, 22.386], [5.246, 8.34, 21.905], [6.802, 0.216, 18.539], [10.499, 5.936, 23.911], [3.496, 3.129, 23.858], [8.746, 5.613, 22.101], [10.496, 8.375, 23.86], [5.244, 3.089, 21.901], [6.992, 3.128, 23.857], [6.996, 8.378, 23.862], [3.497, 0.689, 23.911], [1.646, 1.38, 18.19], [6.431, 6.9, 19.2], [6.76, 3.783, 16.524], [3.496, 4.5, 22.386], [10.496, 9.75, 22.389], [3.482, 9.529, 20.239], [1.097, 10.346, 11.987], [10.497, 3.127, 23.856], [6.995, 0.688, 23.916], [1.747, 3.09, 21.901], [6.597, 1.31, 15.54], [0.619, 6.816, 19.371], [3.497, 5.938, 23.914], [3.545, 1.722, 19.842], [8.745, 8.34, 21.905], [5.248, 0.364, 22.097], [0.078, 0.198, 18.459], [6.851, 6.686, 16.352], [5.245, 5.614, 22.098], [0.272, 9.585, 20.067], [6.996, 9.75, 22.391], [10.403, 1.715, 19.922], [1.748, 7.085, 23.485], [5.182, 3.132, 19.795], [1.882, 4.268, 18.315], [5.211, 8.269, 19.776], [8.745, 0.364, 22.102], [1.724, 4.82, 13.916], [5.247, 1.835, 23.485], [6.958, 4.294, 20.17], [8.746, 1.836, 23.486], [5.246, 7.085, 23.487], [6.994, 5.939, 23.911], [3.483, 7.037, 19.192], [3.5, 0.389, 18.326], [8.766, 1.384, 17.888], [10.497, 0.688, 23.912], [1.747, 1.837, 23.485], [8.927, 6.523, 17.762], [10.284, 9.271, 16.886], [1.836, 8.213, 19.837], [6.995, 4.501, 22.386], [10.11, 4.258, 16.439], [10.497, 4.501, 22.386], [4.06, 2.46, 14.249], [6.976, 1.746, 19.92], [3.887, 4.312, 16.036], [8.57, 7.972, 16.478], [1.749, 5.615, 22.095], [0.004, 5.257, 18.417], [3.492, 8.379, 23.857], [8.745, 3.09, 21.903], [1.483, 8.331, 16.291], [8.662, 4.034, 18.316], [5.077, 4.636, 18.331], [4.08, 10.462, 12.941], [5.105, 9.606, 18.187], [0.497, 5.457, 15.207], [2.868, 0.652, 14.421], [2.062, 9.306, 18.009], [3.772, 7.267, 16.411], [5.052, 2.547, 16.118], [8.52, 2.864, 16.479], [6.643, 8.828, 14.686], [7.79, 9.374, 17.513], [3.682, 4.468, 13.925], [1.483, 6.255, 16.83], [5.284, 1.787, 18.034], [4.882, 6.049, 13.83], [3.384, 5.595, 17.696], [7.006, 0.192, 13.963], [8.986, 0.012, 14.127], [9.998, 1.822, 12.41], [5.356, 7.333, 15.214], [3.661, 0.912, 16.273], [10.24, 7.29, 15.214], [10.479, 4.233, 20.192]]}, "structure_after_r2SCAN": {"cell_angstrom": [10.5, 10.5, 29.0], "elements": "Si O O O O O O O O O Si Si O Si O O O O O Si O O Si Si Si O O Si O O O O O Si Si Si Si O O O Si O Si O O Si O Si O O O O O O O Si Si O O Si O Si Si O O Si O O O O O Si Hf Hf O Hf Hf O O O Hf O Hf O O O O O O O O O O O Hf Hf O O O O O O O O O O O Hf O O O Hf O Hf Hf O Hf O O Hf O Hf Hf O O Hf O O Hf O O Hf Hf O Hf O O O Hf O Hf O O Hf O O O O Sn Sn O O Sn Sn O O Sn O O O Sn Sn O O Sn O O O", "tags": "010010000000111110100001100110100011110101010110101010110010011000011110111212122212222222211122112221121221121212111212122211122111212111121221111111111111111111111111", "positions_angstrom": [[1.001, 0.464, 6.082], [0.744, 9.139, 9.766], [0.733, 9.462, 5.455], [10.414, 1.648, 5.74], [2.811, 8.618, 11.48], [9.079, 9.995, 8.419], [3.467, 5.588, 7.294], [7.79, 6.24, 5.094], [2.524, 7.428, 5.469], [0.857, 7.606, 7.407], [3.625, 1.691, 6.546], [9.263, 5.832, 5.677], [1.908, 2.347, 11.348], [4.13, 9.562, 11.611], [6.726, 1.213, 12.193], [8.982, 2.754, 14.493], [7.036, 6.53, 11.484], [1.061, 4.887, 7.644], [2.221, 9.561, 14.682], [0.24, 6.236, 8.037], [2.949, 3.075, 7.032], [9.174, 3.035, 7.774], [0.988, 7.881, 5.804], [7.742, 5.116, 11.13], [2.405, 3.879, 10.977], [4.939, 6.402, 5.146], [7.831, 2.153, 5.716], [0.62, 1.349, 11.362], [10.419, 6.449, 9.577], [4.55, 7.909, 7.226], [5.307, 2.04, 10.076], [6.599, 3.22, 7.774], [0.977, 0.293, 7.688], [2.572, 4.368, 7.907], [9.891, 1.561, 13.881], [0.072, 10.354, 8.927], [0.092, 6.071, 11.126], [7.441, 8.944, 10.263], [10.41, 6.859, 5.084], [5.407, 8.573, 11.89], [3.802, 6.824, 6.261], [7.859, 2.282, 9.95], [9.294, 2.764, 6.15], [7.928, 4.818, 9.53], [5.089, 1.95, 5.878], [6.369, 7.827, 10.811], [2.856, 3.987, 9.43], [7.906, 3.385, 8.751], [0.916, 1.56, 14.442], [3.947, 0.714, 7.779], [6.846, 3.856, 11.691], [9.305, 6.053, 7.301], [0.043, 1.151, 9.887], [6.349, 5.993, 7.256], [1.17, 4.896, 11.162], [6.634, 2.339, 11.034], [7.565, 9.588, 8.75], [6.233, 4.165, 5.319], [0.486, 7.513, 11.833], [6.339, 5.727, 5.649], [6.504, 0.295, 8.524], [5.009, 0.733, 9.082], [1.232, 8.881, 11.291], [2.498, 0.951, 5.634], [7.126, 8.416, 7.731], [6.422, 2.822, 6.187], [9.533, 4.225, 5.424], [9.241, 5.398, 11.761], [5.561, 7.258, 9.53], [3.636, 4.324, 11.883], [4.364, 10.174, 10.127], [5.906, 7.376, 7.961], [1.634, 3.23, 19.575], [8.546, 3.137, 19.672], [6.578, 10.013, 19.962], [8.571, 7.494, 23.249], [6.889, 5.788, 17.961], [1.568, 8.748, 21.664], [3.307, 4.556, 20.092], [1.571, 0.773, 21.859], [3.32, 10.16, 22.148], [5.07, 8.748, 21.666], [6.652, 0.588, 18.295], [10.323, 6.344, 23.672], [3.32, 3.537, 23.619], [8.57, 6.021, 21.863], [10.32, 8.784, 23.621], [5.069, 3.497, 21.663], [6.816, 3.536, 23.619], [6.82, 8.786, 23.624], [3.322, 1.097, 23.673], [1.497, 1.737, 17.977], [6.298, 7.293, 18.99], [6.609, 4.081, 16.248], [3.321, 4.909, 22.148], [10.32, 10.158, 22.151], [3.318, 9.928, 19.99], [0.998, 10.363, 11.994], [10.321, 3.535, 23.617], [6.819, 1.096, 23.678], [1.571, 3.498, 21.663], [6.481, 1.498, 15.519], [0.496, 7.181, 19.123], [3.321, 6.346, 23.675], [3.378, 2.111, 19.649], [8.57, 8.748, 21.666], [5.072, 0.772, 21.859], [-0.087, 0.567, 18.219], [6.745, 6.968, 16.176], [5.069, 6.023, 21.86], [0.112, 9.958, 19.82], [6.82, 10.159, 22.153], [10.253, 2.084, 19.704], [1.572, 7.493, 23.246], [5.017, 3.519, 19.574], [1.716, 4.618, 18.07], [5.062, 8.651, 19.547], [8.569, 0.772, 21.864], [1.671, 5.259, 13.73], [5.071, 2.244, 23.246], [6.812, 4.679, 19.93], [8.57, 2.244, 23.248], [5.07, 7.494, 23.249], [6.819, 6.347, 23.673], [3.334, 7.42, 18.957], [3.337, 0.738, 18.159], [8.645, 1.757, 17.658], [10.321, 1.096, 23.673], [1.572, 2.245, 23.246], [8.799, 6.901, 17.552], [10.148, 9.632, 16.649], [1.676, 8.591, 19.615], [6.819, 4.91, 22.148], [9.944, 4.636, 16.15], [10.321, 4.909, 22.147], [4.032, 2.703, 14.06], [6.833, 2.132, 19.666], [3.709, 4.55, 15.867], [8.429, 8.352, 16.256], [1.573, 6.023, 21.856], [-0.147, 5.64, 18.175], [3.316, 8.787, 23.618], [8.57, 3.498, 21.664], [1.328, 8.67, 16.098], [8.522, 4.389, 18.064], [4.951, 5.018, 18.092], [4.055, 10.608, 12.854], [4.966, 9.969, 17.948], [0.368, 5.844, 14.963], [2.812, 0.918, 14.248], [1.911, 9.663, 17.78], [3.678, 7.542, 16.196], [4.938, 2.828, 15.941], [8.393, 3.24, 16.272], [6.641, 9.047, 14.613], [7.714, 9.722, 17.376], [3.585, 4.726, 13.806], [1.344, 6.604, 16.599], [5.094, 2.163, 17.857], [4.829, 6.262, 13.678], [3.234, 5.93, 17.503], [6.989, 0.421, 13.961], [8.962, 0.208, 14.092], [9.957, 1.937, 12.299], [5.269, 7.576, 15.032], [3.548, 1.205, 16.095], [10.089, 7.653, 14.986], [10.306, 4.62, 19.948]]}, "run_times": ["melt and quench of 2 cells with the learned potential PET-MAD, 64 runs (168 atoms): 2,210 to 6,397 s each on 4 vCPUs (AMD EPYC, Intel Xeon).", "r²SCAN relaxation, 126 runs (168 atoms): 108 to 1,826 s each on 16 vCPUs (AMD EPYC, Intel Xeon).", "HSE06 single point, 4 runs (168 atoms): 455 to 894 s each on 16 vCPUs (AMD EPYC, Intel Xeon)."]}